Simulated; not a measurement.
{"subject": "Diffusion of Cl along the Σ5 (210)[001] symmetric tilt boundary of Au (fcc)", "series": ["Solutes and the host's own atoms diffusing along the Σ5 (210)[001] symmetric tilt boundary of Au (fcc), in which the moving element changes", "Diffusion of Cl along grain boundaries of Au (fcc), in which the boundary changes", "Diffusion of Cl along the Σ5 (210)[001] symmetric tilt boundary of metals, in which the host changes"], "method": "Plane-wave PAW r²SCAN, at a cutoff of 420 eV, with no spin–orbit coupling, zero-point energy, tunnelling or entropy. The periodic cell has 116 sites and one defect, 8.2 Å from its images. Its size is fixed, as are the atoms at its second boundary, 13.7 Å away. The perfect crystal's cell has 108 sites, and meshes that are about as dense. A learned potential proposed the defect's forms and the hops between them, some of several atoms at once, within about 4.5 Å of the boundary. An optimiser of ours then relaxed on r²SCAN's forces the forms that might be lowest, and the forms and saddles of the lowest routes, aiming at 0.03 eV/Å, on 5 k-points and with a Gaussian smearing of 0.25 eV. Those runs had no spin. It passed by those of the host's hops that the potential, corrected by the case's DFT results, put about 0.3 eV or more under their route's top. For some lesser hop it found only a path that stays under the route's top, and no saddle. Hops in which atoms pass from site to site in a ring round the cell were left out. Each relaxed hop was traced from end to end, in steps that move no atom by more than about 1 Å, so a short one may have no points but its ends and its top. No frequencies were calculated. Each energy is a single point on 26 k-points, with a search for lower electronic states, extrapolated from a smearing of 0.15 eV. There the program solves a few k-points and interpolates to the rest, and the search's trials take a coarser mesh. The other methods are such single points on r²SCAN's deciding structures, on 26 k-points, scaled to their own volume of Au: PBEsol (390 eV, lengths × 0.9893) and RPBE (390 eV, lengths × 1.0183). Lengths, charges and moments are r²SCAN's. A route is a chain of hops that carries Cl on without end, at least partly along the named direction, and its migration barrier is its highest point over that defect's lowest form. A guest and its vacancy or extra atom travel together, within about half the cell's width, so routes on which they part are left out. Each activation energy counts from the lowest state in its own cell, so where the boundary binds the mover it can have a higher one than the crystal and still carry more. An activation energy adds the cost of forming that defect from the lowest state of Cl in the same cell, with the host's atoms taken from or given to the perfect crystal.", "known_errors": "In random cases without a gap, a second search, twice as hard and on another potential, changed the easiest direction's value by 0.03 eV on average (2% of the mean value), and by over 0.1 eV in 4 of 32, and the other direction's by 0.02 eV on average (1% of the mean value), and by over 0.1 eV in 3 of 32. In tests, mostly of metals' grain boundaries, a new search in a cell of about twice the area changed the easiest direction's value by 0.15 eV on average (8% of the mean value), and by over 0.1 eV in 7 of 12, and the other direction's by 0.13 eV on average (6% of the mean value), and by over 0.1 eV in 3 of 11. One ordered boundary or interface at 0 K isn't a real one, which is more disordered and has many routes.", "lab_check": "This sort missed its lab check, of activation energies in metals. Differences between guests in one metal were off by 0.41 eV, or 148% of their measured size. Differences between metals' self-diffusion were off by 0.50 eV, or 54% of their measured size. Most guests' measurements are of the triple product, which includes segregation, and were compared with the route's top over the guest in the perfect crystal. The median of three of our higher-energy boundaries stood for a polycrystal. Each was taken in its easiest direction, though a real polycrystal needs the harder ones too.", "clean_boundary": {"method": "r²SCAN", "crystal": "fcc", "sigma": 5, "disorientation_deg": 36.87, "energy_J_m2": 0.393, "excess_volume_A": 0.35, "work_of_separation_J_m2": 1.65, "roomiest_hole_radius_A": 2.23, "roomiest_hole_radius_in_the_bulk_A": 2.06, "repeat_in_coincidence_cells": 4, "found_by": "A search of 22,169 trials on interatomic potentials, ranked by the learned PET-MAD, varied the grains' slide, the boundary's number of atoms and its repeat, at the crystal's composition. r²SCAN relaxed the lowest candidates, and this is the lowest of those that ended soundly, or the simplest that ties with it. Another form lies within 3% of its energy."}, "doubts": ["Some of these results are doubtful; see the notes after them."], "in_the_perfect_crystal": [{"defect": "Cl on a site", "searched": {"PET-MAD": {"starts": 5, "forms": 1}, "r²SCAN": {"forms": 1}}, "forms": [{"form": "A", "Cl": {"neighbours_A": {"Au": [2.97, 2.97, 2.97, 2.97, 2.97, 2.97, 2.97, 2.97, 2.97, 2.97, 2.98, 2.98]}, "next_atom_beyond_those_A": 4.09, "Voronoi_volume_A3": 18.6, "from_the_nearest_Au_site_A": 0.0, "Bader_charge_e": -0.44}, "over_the_lowest_form_eV": {"r²SCAN": 0.0}}], "lowest_form_over_the_lowest_state_of_Cl_here_eV": {"r²SCAN": 0.19, "PBEsol": 0.0, "RPBE": 0.27}}, {"defect": "Cl in place of Au, with one Au vacancy", "searched": {"PET-MAD": {"starts": 20, "forms": 5, "paths": 8}, "r²SCAN": {"forms": 2, "paths": 1}}, "forms": [{"form": "A", "Cl": {"neighbours_A": {"Au": [2.66, 2.67, 2.67, 2.67]}, "next_atom_beyond_those_A": 3.27, "Voronoi_volume_A3": 22.4, "from_the_nearest_Au_site_A": 1.44, "Bader_charge_e": -0.44}, "emptiest_Au_site_before_it_was_emptied": {"neighbours_A": {"Au": [2.92, 2.92, 2.92, 2.92, 2.92, 2.92, 2.92, 2.92, 2.92, 2.92, 2.92, 2.92]}, "next_atom_beyond_those_A": 4.12, "Voronoi_volume_A3": 17.5}, "nearest_atom_to_that_site_now_A": 1.47, "Cl_to_that_A": 1.47, "over_the_lowest_form_eV": {"r²SCAN": 0.0}}, {"form": "B", "Cl": {"neighbours_A": {"Au": [2.95, 2.96, 2.96, 2.96, 2.97, 2.97, 2.97, 2.98, 2.99, 2.99, 3.0, 3.01]}, "next_atom_beyond_those_A": 4.07, "Voronoi_volume_A3": 18.7, "from_the_nearest_Au_site_A": 0.02, "Bader_charge_e": -0.44}, "emptiest_Au_site_before_it_was_emptied": {"neighbours_A": {"Au": [2.92, 2.92, 2.92, 2.92, 2.92, 2.92, 2.92, 2.92, 2.92, 2.92, 2.92, 2.92]}, "next_atom_beyond_those_A": 4.12, "Voronoi_volume_A3": 17.5}, "nearest_atom_to_that_site_now_A": 2.79, "Cl_to_that_A": 5.03, "over_the_lowest_form_eV": {"r²SCAN": 0.6}}], "lowest_form_over_the_lowest_state_of_Cl_here_eV": {"r²SCAN": 0.0, "PBEsol": 0.0, "RPBE": 0.0}, "main_hops": [{"hop": 1, "between_forms": ["A", "B"], "atoms_that_move_A": [["Au", 2.72], ["Cl", 1.45]], "Cl_at_the_top": {"neighbours_A": {"Au": [2.66, 2.68, 2.85, 2.97, 3.01, 3.05, 3.07, 3.16, 3.17, 3.32]}, "next_atom_beyond_those_A": 3.37, "Voronoi_volume_A3": 19.7, "Bader_charge_e": -0.44}, "top_over_its_two_ends_eV": {"r²SCAN": [0.74, 0.14]}, "top_over_the_lowest_form_eV": {"r²SCAN": 0.74}}], "lowest_route_in_any_direction": {"hops_in_a_repeat": 4, "repeat_A": 2.91, "highest_hop": 1, "migration_barrier_eV": {"r²SCAN": 0.74, "PBEsol": 0.88, "RPBE": 0.68}}}, {"defect": "Cl as an interstitial, or on a site beside an interstitial Au atom", "not_calculated": "The learned potential put this defect's forms, and any routes that it found, over 1 eV above another's."}], "at_the_boundary": [{"defect": "Cl on a site", "searched": {"PET-MAD": {"starts": 35, "forms": 19}, "r²SCAN": {"forms": 2}}, "forms": [{"form": "A", "Cl": {"height_A": 0.68, "neighbours_A": {"Au": [2.85, 2.87, 2.94, 2.97, 2.98, 3.0, 3.16, 3.16, 3.4, 3.43, 3.46, 3.49]}, "next_atom_beyond_those_A": 3.67, "Voronoi_volume_A3": 21.6, "from_the_nearest_Au_site_A": 0.2, "Bader_charge_e": -0.46}, "over_the_lowest_form_eV": {"r²SCAN": 0.0}}, {"form": "B", "Cl": {"height_A": 0.87, "neighbours_A": {"Au": [2.59, 2.74]}, "next_atom_beyond_those_A": 3.05, "Voronoi_volume_A3": 21.0, "from_the_nearest_Au_site_A": 0.5, "Bader_charge_e": -0.45}, "over_the_lowest_form_eV": {"r²SCAN": 0.05}}]}, {"defect": "Cl in place of Au, with one Au vacancy", "searched": {"PET-MAD": {"starts": 292, "forms": 267, "paths": 765}, "r²SCAN": {"forms": 43, "paths": 24, "further_tops_looked_at": 41}}, "forms": [{"form": "A", "Cl": {"height_A": 0.86, "neighbours_A": {"Au": [2.68, 2.69]}, "next_atom_beyond_those_A": 3.11, "Voronoi_volume_A3": 22.9, "from_the_nearest_Au_site_A": 0.97, "Bader_charge_e": -0.45}, "emptiest_Au_site_before_it_was_emptied": {"height_A": 0.49, "neighbours_A": {"Au": [2.73, 2.75, 2.8, 2.84, 2.84, 2.85, 2.87, 2.91, 3.05, 3.23, 3.33]}, "next_atom_beyond_those_A": 4.04, "Voronoi_volume_A3": 18.3}, "nearest_atom_to_that_site_now_A": 1.92, "Cl_to_that_A": 1.92, "host_atoms_well_off_their_sites": 5, "over_the_lowest_form_eV": {"r²SCAN": 0.0}}, {"form": "B", "Cl": {"height_A": 0.85, "neighbours_A": {"Au": [2.68, 2.69]}, "next_atom_beyond_those_A": 3.1, "Voronoi_volume_A3": 22.9, "from_the_nearest_Au_site_A": 0.97, "Bader_charge_e": -0.45}, "emptiest_Au_site_before_it_was_emptied": {"height_A": 0.56, "neighbours_A": {"Au": [2.73, 2.76, 2.8, 2.8, 2.82, 2.84, 2.84, 2.88, 2.95, 2.95]}, "next_atom_beyond_those_A": 3.8, "Voronoi_volume_A3": 17.5}, "nearest_atom_to_that_site_now_A": 1.84, "Cl_to_that_A": 1.84, "over_the_lowest_form_eV": {"r²SCAN": 0.02}}, {"form": "C", "Cl": {"height_A": 0.62, "neighbours_A": {"Au": [2.51, 2.89, 2.96, 3.02, 3.13]}, "next_atom_beyond_those_A": 3.46, "Voronoi_volume_A3": 24.3, "from_the_nearest_Au_site_A": 0.97, "Bader_charge_e": -0.45}, "emptiest_Au_site_before_it_was_emptied": {"height_A": 0.56, "neighbours_A": {"Au": [2.73, 2.76, 2.8, 2.8, 2.82, 2.84, 2.84, 2.88, 2.95, 2.95]}, "next_atom_beyond_those_A": 3.8, "Voronoi_volume_A3": 17.5}, "nearest_atom_to_that_site_now_A": 1.95, "Cl_to_that_A": 2.2, "host_atoms_well_off_their_sites": 5, "over_the_lowest_form_eV": {"r²SCAN": 0.03}}, {"form": "D", "Cl": {"height_A": 0.63, "neighbours_A": {"Au": [2.5, 2.9, 2.96, 3.01, 3.13]}, "next_atom_beyond_those_A": 3.46, "Voronoi_volume_A3": 24.3, "from_the_nearest_Au_site_A": 1.04, "Bader_charge_e": -0.45}, "emptiest_Au_site_before_it_was_emptied": {"height_A": 0.5, "neighbours_A": {"Au": [2.73, 2.75, 2.8, 2.84, 2.84, 2.85, 2.87, 2.91, 3.05, 3.22, 3.33]}, "next_atom_beyond_those_A": 4.05, "Voronoi_volume_A3": 18.3}, "nearest_atom_to_that_site_now_A": 1.91, "Cl_to_that_A": 1.91, "host_atoms_well_off_their_sites": 3, "over_the_lowest_form_eV": {"r²SCAN": 0.05}}, {"form": "E", "Cl": {"height_A": 2.06, "neighbours_A": {"Au": [2.63, 2.68, 2.75, 3.04, 3.1]}, "next_atom_beyond_those_A": 3.43, "Voronoi_volume_A3": 24.2, "from_the_nearest_Au_site_A": 1.35, "Bader_charge_e": -0.45}, "emptiest_Au_site_before_it_was_emptied": {"height_A": 3.12, "neighbours_A": {"Au": [2.84, 2.85, 2.88, 2.89, 2.9, 2.91, 2.93, 2.94, 2.97, 2.98, 2.98]}, "next_atom_beyond_those_A": 3.53, "Voronoi_volume_A3": 18.2}, "nearest_atom_to_that_site_now_A": 1.57, "Cl_to_that_A": 1.57, "over_the_lowest_form_eV": {"r²SCAN": 0.28}}, {"form": "F", "Cl": {"height_A": 0.12, "neighbours_A": {"Au": [2.51, 2.82, 2.95, 3.08, 3.21, 3.29]}, "next_atom_beyond_those_A": 3.36, "Voronoi_volume_A3": 25.1, "from_the_nearest_Au_site_A": 0.89, "Bader_charge_e": -0.46}, "emptiest_Au_site_before_it_was_emptied": {"height_A": 1.35, "neighbours_A": {"Au": [2.75, 2.85, 2.86, 2.89, 2.91, 2.91, 2.93, 2.95, 2.98, 3.0, 3.36]}, "next_atom_beyond_those_A": 3.81, "Voronoi_volume_A3": 18.9}, "nearest_atom_to_that_site_now_A": 2.05, "Cl_to_that_A": 2.05, "over_the_lowest_form_eV": {"r²SCAN": 0.28}}, {"form": "G", "Cl": {"height_A": 1.38, "neighbours_A": {"Au": [2.6, 2.64, 2.82, 2.84, 2.92]}, "next_atom_beyond_those_A": 3.34, "Voronoi_volume_A3": 22.5, "from_the_nearest_Au_site_A": 0.89, "Bader_charge_e": -0.43}, "emptiest_Au_site_before_it_was_emptied": {"height_A": 2.19, "neighbours_A": {"Au": [2.83, 2.84, 2.84, 2.85, 2.87, 2.88, 2.92, 2.95, 2.98, 3.0, 3.03]}, "next_atom_beyond_those_A": 3.94, "Voronoi_volume_A3": 18.2}, "nearest_atom_to_that_site_now_A": 2.12, "Cl_to_that_A": 2.12, "host_atoms_well_off_their_sites": 2, "over_the_lowest_form_eV": {"r²SCAN": 0.3}}], "lowest_form_over_the_lowest_state_of_Cl_here_eV": {"r²SCAN": 0.0, "PBEsol": 0.0, "RPBE": 0.0}, "main_hops": [{"hop": 1, "between_forms": ["D", "F"], "atoms_that_move_A": [["Au", 2.78], ["Au", 1.52], ["Cl", 1.25], ["Au", 1.01]], "Cl_at_the_top": {"height_A": 0.84, "neighbours_A": {"Au": [2.41, 2.67]}, "next_atom_beyond_those_A": 3.03, "Voronoi_volume_A3": 21.9, "Bader_charge_e": -0.44}, "top_over_its_two_ends_eV": {"r²SCAN": [0.6, 0.37]}, "top_over_the_lowest_form_eV": {"r²SCAN": 0.65}}, {"hop": 2, "between_forms": ["one that isn't listed", "one that isn't listed"], "atoms_that_move_A": [["Au", 2.84], ["Cl", 1.43], ["Au", 1.03], ["Au", 0.95], ["Au", 0.95]], "Cl_at_the_top": {"height_A": 0.14, "neighbours_A": {"Au": [2.56, 2.76, 2.96, 3.09, 3.22]}, "next_atom_beyond_those_A": 3.39, "Voronoi_volume_A3": 23.9, "Bader_charge_e": -0.45}}, {"hop": 3, "between_forms": ["one that isn't listed", "one that isn't listed"], "atoms_that_move_A": [["Au", 2.57], ["Cl", 0.9]], "Cl_at_the_top": {"height_A": 0.87, "neighbours_A": {"Au": [2.42, 2.67]}, "next_atom_beyond_those_A": 3.08, "Voronoi_volume_A3": 21.9, "Bader_charge_e": -0.44}}, {"hop": 4, "between_forms": ["one that isn't listed", "one that isn't listed"], "atoms_that_move_A": [["Au", 2.83], ["Cl", 0.83]], "Cl_at_the_top": {"height_A": 0.85, "neighbours_A": {"Au": [2.41, 2.67]}, "next_atom_beyond_those_A": 3.03, "Voronoi_volume_A3": 21.8, "Bader_charge_e": -0.44}}, {"hop": 5, "between_forms": ["one that isn't listed", "one that isn't listed"], "atoms_that_move_A": [["Au", 3.12], ["Cl", 1.45]], "Cl_at_the_top": {"neighbours_A": {"Au": [2.41, 2.83, 2.88, 3.11, 3.13, 3.24]}, "next_atom_beyond_those_A": 3.32, "Voronoi_volume_A3": 22.0, "Bader_charge_e": -0.44}}, {"hop": 6, "between_forms": ["G", "E"], "atoms_that_move_A": [["Au", 3.14], ["Au", 1.26], ["Au", 1.03], ["Cl", 1.01]], "Cl_at_the_top": {"height_A": 1.11, "neighbours_A": {"Au": [2.47, 2.66, 2.79, 2.79]}, "next_atom_beyond_those_A": 3.17, "Voronoi_volume_A3": 21.1, "Bader_charge_e": -0.42}, "top_over_its_two_ends_eV": {"r²SCAN": [0.47, 0.49]}, "top_over_the_lowest_form_eV": {"r²SCAN": 0.77}}], "lowest_route_along_[001]": {"highest_hop": 4, "migration_barrier_eV": {"r²SCAN": 0.66, "PBEsol": 0.81, "RPBE": 0.46}}, "lowest_route_along_[1-20]": {"highest_hop": 6, "migration_barrier_eV": {"r²SCAN": 0.77, "PBEsol": 0.92, "RPBE": 0.61}}}, {"defect": "Cl as an interstitial, or on a site beside an interstitial Au atom", "searched": {"PET-MAD": {"starts": 249, "forms": 198, "paths": 1548}, "r²SCAN": {"forms": 41, "paths": 27, "further_tops_looked_at": 83}}, "forms": [{"form": "A", "Cl": {"height_A": 0.36, "neighbours_A": {"Au": [2.69, 2.75, 2.76, 2.78, 2.81]}, "next_atom_beyond_those_A": 3.43, "Voronoi_volume_A3": 21.8, "from_the_nearest_Au_site_A": 0.65, "Bader_charge_e": -0.44}, "Au_atom_farthest_off_a_site": {"height_A": 1.0, "neighbours_A": {"Cl": [2.69], "Au": [2.69, 2.69, 2.72, 2.73, 2.73, 2.88, 2.88, 2.96]}, "next_atom_beyond_those_A": 3.54, "Voronoi_volume_A3": 16.9, "from_the_nearest_Au_site_A": 2.05}, "Cl_to_that_A": 2.69, "host_atoms_well_off_their_sites": 1, "over_the_lowest_form_eV": {"r²SCAN": 0.0}}, {"form": "B", "Cl": {"height_A": 0.77, "neighbours_A": {"Au": [2.64, 2.73, 2.89, 2.97, 3.14]}, "next_atom_beyond_those_A": 3.36, "Voronoi_volume_A3": 22.8, "from_the_nearest_Au_site_A": 0.89, "Bader_charge_e": -0.45}, "Au_atom_farthest_off_a_site": {"height_A": 0.9, "neighbours_A": {"Au": [2.68, 2.68, 2.74, 2.75, 2.77, 2.79, 2.86, 2.89, 2.96]}, "next_atom_beyond_those_A": 3.38, "Voronoi_volume_A3": 17.4, "from_the_nearest_Au_site_A": 2.06}, "Cl_to_that_A": 3.38, "host_atoms_well_off_their_sites": 2, "over_the_lowest_form_eV": {"r²SCAN": 0.04}}, {"form": "C", "Cl": {"height_A": 1.08, "neighbours_A": {"Au": [2.65, 2.66, 2.75]}, "next_atom_beyond_those_A": 3.14, "Voronoi_volume_A3": 21.5, "from_the_nearest_Au_site_A": 0.79, "Bader_charge_e": -0.44}, "Au_atom_farthest_off_a_site": {"height_A": 0.74, "neighbours_A": {"Au": [2.69, 2.73, 2.75, 2.8, 2.8, 2.82, 2.96, 2.97, 3.01, 3.1]}, "next_atom_beyond_those_A": 3.48, "Voronoi_volume_A3": 18.0, "from_the_nearest_Au_site_A": 1.89}, "Cl_to_that_A": 3.48, "host_atoms_well_off_their_sites": 5, "over_the_lowest_form_eV": {"r²SCAN": 0.06}}, {"form": "D", "Cl": {"height_A": 0.79, "neighbours_A": {"Au": [2.58, 2.63]}, "next_atom_beyond_those_A": 3.13, "Voronoi_volume_A3": 21.3, "from_the_nearest_Au_site_A": 0.56, "Bader_charge_e": -0.45}, "Au_atom_farthest_off_a_site": {"height_A": 0.74, "neighbours_A": {"Au": [2.72, 2.73, 2.76, 2.78, 2.81, 2.84, 2.93, 2.95, 2.97, 3.09, 3.19]}, "next_atom_beyond_those_A": 3.69, "Voronoi_volume_A3": 17.5, "from_the_nearest_Au_site_A": 1.88}, "Cl_to_that_A": 3.69, "host_atoms_well_off_their_sites": 5, "over_the_lowest_form_eV": {"r²SCAN": 0.18}}, {"form": "E", "Cl": {"height_A": 1.09, "neighbours_A": {"Au": [2.6, 2.75, 2.83, 2.86, 3.14, 3.25, 3.27]}, "next_atom_beyond_those_A": 3.39, "Voronoi_volume_A3": 22.5, "from_the_nearest_Au_site_A": 0.93, "Bader_charge_e": -0.44}, "Au_atom_farthest_off_a_site": {"height_A": 0.63, "neighbours_A": {"Au": [2.75, 2.78, 2.81, 2.82, 2.82, 2.89, 2.96, 2.97, 3.0, 3.02, 3.09], "Cl": [3.39]}, "next_atom_beyond_those_A": 3.97, "Voronoi_volume_A3": 17.8, "from_the_nearest_Au_site_A": 1.89}, "Cl_to_that_A": 3.39, "host_atoms_well_off_their_sites": 7, "over_the_lowest_form_eV": {"r²SCAN": 0.21}}, {"form": "F", "Cl": {"height_A": 1.0, "neighbours_A": {"Au": [2.55, 2.66, 2.73, 2.75, 2.85]}, "next_atom_beyond_those_A": 3.25, "Voronoi_volume_A3": 20.2, "from_the_nearest_Au_site_A": 1.89, "Bader_charge_e": -0.43}, "host_atoms_well_off_their_sites": 8, "over_the_lowest_form_eV": {"r²SCAN": 0.35}}, {"form": "G", "Cl": {"height_A": 0.99, "neighbours_A": {"Au": [2.52, 2.54, 2.66, 2.73, 2.88]}, "next_atom_beyond_those_A": 3.3, "Voronoi_volume_A3": 19.8, "from_the_nearest_Au_site_A": 1.31, "Bader_charge_e": -0.42}, "Au_atom_farthest_off_a_site": {"height_A": 0.78, "neighbours_A": {"Au": [2.68, 2.73, 2.79, 2.79, 2.8, 2.84, 2.89, 2.92, 2.93, 2.95]}, "next_atom_beyond_those_A": 3.28, "Voronoi_volume_A3": 17.1, "from_the_nearest_Au_site_A": 1.96}, "Cl_to_that_A": 5.18, "host_atoms_well_off_their_sites": 4, "over_the_lowest_form_eV": {"r²SCAN": 0.54}}], "main_hops": [{"hop": 1, "between_forms": ["F", "one that isn't listed"], "atoms_that_move_A": [["Au", 1.75], ["Au", 1.47], ["Cl", 1.37], ["Au", 0.87]], "Cl_at_the_top": {"height_A": 1.05, "neighbours_A": {"Au": [2.47, 2.7, 2.72, 2.91, 3.03, 3.04]}, "next_atom_beyond_those_A": 3.34, "Voronoi_volume_A3": 20.6, "Bader_charge_e": -0.43}, "top_over_the_lowest_form_eV": {"r²SCAN": 0.52}}, {"hop": 2, "between_forms": ["one that isn't listed", "one that isn't listed"], "atoms_that_move_A": [["Cl", 2.78], ["Au", 2.34], ["Au", 1.5], ["Au", 1.26], ["Au", 1.19], ["Au", 1.0], ["Au", 0.94]], "Cl_at_the_top": {"height_A": 0.99, "neighbours_A": {"Au": [2.5, 2.57, 2.74, 2.86, 3.09, 3.14]}, "next_atom_beyond_those_A": 3.19, "Voronoi_volume_A3": 20.2, "Bader_charge_e": -0.43}, "top_over_the_lowest_form_eV": {"r²SCAN": 0.54}}, {"hop": 3, "between_forms": ["one that isn't listed", "one that isn't listed"], "atoms_that_move_A": [["Au", 2.88], ["Au", 2.64], ["Cl", 1.85], ["Au", 1.37], ["Au", 1.26], ["Au", 0.97], ["Au"]], "Cl_at_the_top": {"height_A": 0.15, "neighbours_A": {"Au": [2.47, 2.47]}, "next_atom_beyond_those_A": 2.92, "Voronoi_volume_A3": 20.7, "Bader_charge_e": -0.42}, "top_over_the_lowest_form_eV": {"r²SCAN": 0.56}}, {"hop": 4, "between_forms": ["F", "D"], "atoms_that_move_A": [["Cl", 3.01], ["Au", 2.06], ["Au", 1.78], ["Au", 1.36]], "Cl_at_the_top": {"height_A": 1.01, "neighbours_A": {"Au": [2.5, 2.58, 2.74, 2.86, 3.07, 3.14, 3.18]}, "next_atom_beyond_those_A": 3.27, "Voronoi_volume_A3": 20.2, "Bader_charge_e": -0.43}, "top_over_its_two_ends_eV": {"r²SCAN": [0.21, 0.39]}, "top_over_the_lowest_form_eV": {"r²SCAN": 0.57}}, {"hop": 5, "between_forms": ["one that isn't listed", "one that isn't listed"], "atoms_that_move_A": [["Au", 3.03], ["Cl", 2.55], ["Au", 1.45]], "Cl_at_the_top": {"height_A": 1.21, "neighbours_A": {"Au": [2.49, 2.64, 2.69, 2.95, 3.18, 3.19]}, "next_atom_beyond_those_A": 3.28, "Voronoi_volume_A3": 21.1, "Bader_charge_e": -0.44}, "top_over_the_lowest_form_eV": {"r²SCAN": 0.69}}, {"hop": 6, "between_forms": ["G", "E"], "atoms_that_move_A": [["Au", 3.23], ["Cl", 2.3], ["Au", 1.08], ["Au", 0.8]], "Cl_at_the_top": {"height_A": 1.86, "neighbours_A": {"Au": [2.47, 2.51, 2.75, 2.77, 2.78, 2.92]}, "next_atom_beyond_those_A": 3.27, "Voronoi_volume_A3": 19.6, "Bader_charge_e": -0.42}, "top": "A saddle that converged only to 0.17 eV/Å.", "top_over_its_two_ends_eV": {"r²SCAN": [0.21, 0.54]}}], "lowest_route_along_[001]": {"hops_in_a_repeat": 11, "repeat_A": {"[001]": 8.25, "[1-20]": 0.0}, "highest_hop": 6, "migration_barrier_eV": {"r²SCAN": 0.75, "PBEsol": 0.7, "RPBE": 0.65}}, "lowest_route_along_[1-20]": {"hops_in_a_repeat": 30, "repeat_A": {"[001]": 0.0, "[1-20]": 9.22}, "highest_hop": 4, "migration_barrier_eV": {"r²SCAN": 0.57, "PBEsol": 0.6, "RPBE": 0.5}}}], "result": {"in the perfect crystal": {"carried_in_r²SCAN_by": "Cl in place of Au, with one Au vacancy", "activation_energy_eV": {"r²SCAN": 0.74, "PBEsol": 0.88, "RPBE": 0.68}}, "along [001]": {"carried_in_r²SCAN_by": "Cl in place of Au, with one Au vacancy"}, "along [1-20]": {"carried_in_r²SCAN_by": "Cl in place of Au, with one Au vacancy", "activation_energy_eV": {"r²SCAN": 0.77, "PBEsol": 0.92, "RPBE": 0.61}}, "segregation_energy_eV_negative_if_bound": {"r²SCAN": -0.68, "PBEsol": -0.89, "RPBE": -0.53}, "with_the_segregation_energy_counted": {"about": "That difference plus the segregation energy is the change in the activation energy of the flux of Cl, while it's dilute and in equilibrium with the perfect crystal. A strongly bound one soon fills its sites, and then gains less."}, "log10_rates": {"about": "The common logarithm of (kT/h) exp(−E/kT), per second, with that activation energy as E. The prefactor is assumed, and entropies and correlation are left out, so it may be off by a few powers of ten.", "at_100_C": {"easiest direction": {"r²SCAN": 4.0, "PBEsol": 2.0, "RPBE": 6.7, "spread": 4.7}, "perfect crystal": {"r²SCAN": 2.9, "PBEsol": 1.0, "RPBE": 3.7, "spread": 2.7}}, "at_400_C": {"easiest direction": {"r²SCAN": 8.2, "PBEsol": 7.1, "RPBE": 9.7, "spread": 2.6}, "perfect crystal": {"r²SCAN": 7.6, "PBEsol": 6.6, "RPBE": 8.1, "spread": 1.5}}}}, "structures": {"of": "Cl in place of Au, with one Au vacancy, at the boundary, relaxed in r²SCAN", "cell_A": [[8.249, 0.0, 0.0], [0.0, 9.2226, 0.0], [0.0, 0.0, 27.4484]], "boundary_at_z_A": 13.72, "symbols": "Au Au Au Au Au Au Au Au Au Au Au Au Au Au Au Au Au Au Au Au Au Au Au Au Au Au Au Au Au Au Au Au Au Au Au Au Au Au Au Au Au Au Au Au Au Au Au Au Au Au Au Au Au Au Au Au Au Au Au Au Au Au Au Au Au Au Au Au Au Au Au Au Au Au Au Au Au Au Au Au Au Au Au Au Au Au Au Au Au Au Au Au Au Au Au Au Au Au Au Au Au Au Au Au Au Au Au Au Au Au Au Au Au Au Cl", "lowest_form_A": [[4.62, 3.72, 0.49], [1.56, 3.72, 0.5], [7.22, 8.39, 0.56], [3.09, 1.33, 0.61], [7.22, 1.81, 1.34], [5.21, 6.38, 1.35], [0.98, 6.38, 1.35], [0.98, 1.77, 26.1], [5.21, 1.76, 26.1], [7.22, 6.43, 26.11], [3.09, 5.94, 26.84], [7.22, 3.78, 26.89], [1.56, 8.34, 26.95], [4.62, 8.33, 26.95], [5.07, 0.04, 2.2], [1.12, 0.03, 2.2], [7.22, 4.54, 2.22], [3.1, 4.76, 2.5], [5.13, 2.76, 3.13], [1.06, 2.76, 3.13], [3.1, 7.48, 3.17], [7.22, 7.38, 3.19], [3.1, 0.98, 4.03], [7.22, 0.92, 4.08], [5.21, 5.55, 4.16], [0.98, 5.55, 4.16], [1.04, 8.33, 5.03], [5.16, 8.33, 5.03], [7.22, 3.67, 5.04], [3.1, 3.67, 5.08], [5.18, 1.84, 5.95], [1.02, 1.85, 5.95], [3.1, 6.48, 5.96], [7.23, 6.5, 5.96], [3.1, 0.02, 6.86], [7.23, 0.03, 6.9], [1.05, 4.62, 6.89], [5.16, 4.62, 6.89], [1.04, 7.42, 7.83], [5.17, 7.42, 7.83], [7.23, 2.76, 7.84], [3.1, 2.76, 7.8], [5.15, 0.92, 8.77], [1.05, 0.92, 8.77], [3.11, 5.57, 8.74], [7.23, 5.57, 8.65], [7.23, 8.28, 9.74], [3.11, 8.3, 9.68], [1.1, 3.68, 9.63], [5.11, 3.68, 9.63], [1.04, 6.54, 10.62], [5.18, 6.53, 10.62], [7.22, 1.79, 10.67], [3.11, 1.82, 10.63], [5.25, 9.27, 11.58], [0.97, 0.06, 11.57], [7.23, 4.51, 11.23], [3.11, 4.81, 11.51], [7.24, 8.04, 13.2], [1.22, 2.89, 12.42], [5.72, 5.58, 13.2], [0.5, 5.58, 13.2], [5.48, 0.93, 14.25], [5.0, 2.89, 12.42], [3.11, 5.5, 14.22], [0.73, 0.93, 14.25], [5.17, 7.43, 15.15], [1.05, 7.43, 15.14], [3.11, 2.66, 14.66], [7.23, 3.23, 14.24], [3.11, 9.32, 15.92], [7.24, 9.16, 16.14], [0.97, 4.54, 15.81], [5.25, 4.54, 15.81], [3.11, 6.46, 16.87], [7.24, 6.36, 16.87], [5.15, 1.9, 16.83], [1.07, 1.9, 16.83], [5.13, 8.34, 17.85], [1.08, 8.33, 17.85], [3.11, 3.72, 17.68], [7.23, 3.65, 17.69], [7.23, 0.97, 18.75], [3.1, 0.98, 18.74], [1.04, 5.52, 18.68], [5.17, 5.52, 18.68], [3.1, 7.36, 19.64], [7.23, 7.38, 19.62], [5.16, 2.81, 19.61], [1.05, 2.8, 19.61], [5.17, 9.24, 20.57], [1.03, 9.24, 20.57], [7.23, 4.63, 20.56], [3.1, 4.62, 20.55], [7.23, 1.89, 21.48], [3.1, 1.87, 21.5], [1.03, 6.45, 21.5], [5.17, 6.45, 21.5], [3.1, 8.28, 22.36], [7.22, 8.28, 22.41], [5.15, 3.72, 22.41], [1.04, 3.72, 22.42], [0.98, 0.94, 23.29], [5.22, 0.94, 23.3], [7.22, 5.52, 23.37], [3.1, 5.59, 23.41], [7.22, 2.77, 24.26], [3.1, 2.86, 24.28], [1.06, 7.37, 24.32], [5.13, 7.37, 24.32], [3.09, 0.14, 24.94], [7.22, 9.15, 25.23], [1.12, 4.64, 25.25], [5.07, 4.64, 25.24], [3.1, 8.3, 12.86]], "top_of_the_easiest_route_A": [[4.62, 3.72, 0.49], [1.56, 3.72, 0.5], [7.22, 8.39, 0.56], [3.09, 1.33, 0.61], [7.22, 1.81, 1.34], [5.21, 6.38, 1.35], [0.98, 6.38, 1.35], [0.98, 1.77, 26.1], [5.21, 1.76, 26.1], [7.22, 6.43, 26.11], [3.09, 5.94, 26.84], [7.22, 3.78, 26.89], [1.56, 8.34, 26.95], [4.62, 8.33, 26.95], [5.06, 0.05, 2.19], [1.11, 0.05, 2.19], [7.2, 4.56, 2.22], [3.08, 4.77, 2.5], [5.1, 2.78, 3.12], [1.02, 2.79, 3.12], [3.07, 7.49, 3.16], [7.19, 7.4, 3.19], [3.06, 1.02, 4.01], [7.17, 0.96, 4.06], [5.16, 5.59, 4.15], [0.94, 5.58, 4.16], [0.98, 8.38, 5.0], [5.09, 8.38, 4.99], [7.15, 3.72, 5.04], [3.02, 3.72, 5.09], [5.07, 1.92, 5.93], [0.96, 1.91, 5.91], [3.01, 6.53, 5.94], [7.15, 6.54, 5.98], [3.01, 0.09, 6.84], [7.11, 0.1, 6.83], [0.92, 4.69, 6.92], [5.07, 4.71, 6.88], [0.95, 7.49, 7.79], [5.04, 7.5, 7.79], [7.1, 2.86, 7.82], [2.99, 2.88, 7.81], [5.01, 1.05, 8.74], [0.91, 1.04, 8.65], [2.98, 5.66, 8.72], [7.08, 5.66, 8.73], [7.09, 8.44, 9.57], [2.97, 8.44, 9.67], [0.87, 3.78, 9.67], [5.01, 3.81, 9.67], [0.93, 6.62, 10.57], [4.96, 6.56, 10.63], [6.97, 1.98, 10.59], [2.93, 1.98, 10.59], [4.91, 9.36, 11.5], [0.87, 0.2, 11.41], [7.03, 4.76, 11.47], [2.91, 4.78, 11.46], [7.1, 7.53, 12.25], [2.81, 7.75, 12.55], [0.78, 2.85, 12.42], [0.88, 5.48, 13.23], [6.96, 0.93, 13.25], [3.62, 5.8, 14.31], [6.53, 5.73, 14.2], [1.39, 0.76, 14.15], [5.13, 8.26, 14.18], [1.22, 7.37, 15.12], [3.84, 1.95, 14.67], [7.58, 3.05, 14.91], [3.29, 9.02, 16.12], [7.34, 9.1, 15.85], [1.42, 4.58, 15.89], [5.22, 4.32, 16.09], [3.32, 6.34, 17.01], [7.36, 6.33, 16.81], [5.42, 1.66, 16.91], [1.22, 1.79, 16.76], [5.38, 8.16, 17.78], [1.12, 8.22, 17.83], [3.21, 3.52, 17.82], [7.44, 3.59, 17.74], [7.39, 0.84, 18.72], [3.22, 0.83, 18.77], [1.15, 5.44, 18.74], [5.34, 5.42, 18.77], [3.22, 7.29, 19.66], [7.35, 7.28, 19.65], [5.28, 2.69, 19.65], [1.15, 2.69, 19.64], [5.28, 9.15, 20.56], [1.13, 9.15, 20.58], [7.33, 4.54, 20.59], [3.2, 4.55, 20.6], [7.3, 1.8, 21.48], [3.18, 1.79, 21.51], [1.12, 6.39, 21.54], [5.25, 6.39, 21.54], [3.18, 8.23, 22.36], [7.29, 8.22, 22.42], [5.22, 3.66, 22.45], [1.1, 3.66, 22.43], [1.02, 0.89, 23.29], [5.27, 0.89, 23.3], [7.28, 5.48, 23.39], [3.14, 5.56, 23.43], [7.25, 2.73, 24.26], [3.13, 2.84, 24.29], [1.1, 7.34, 24.34], [5.16, 7.35, 24.33], [3.11, 0.12, 24.94], [7.24, 9.14, 25.24], [1.14, 4.62, 25.25], [5.08, 4.64, 25.26], [4.66, 3.34, 12.88]]}, "notes_on_the_results": {"doubts": ["For Cl in place of Au, with one Au vacancy, at the boundary: at its highest point along [001] the two sides have sheared by 0.4 Å, which one defect couldn't do to a wide boundary, so that barrier may depend on the cell's width.", "For Cl in place of Au, with one Au vacancy, at the boundary: its highest hop along [1-20] moves 4 atoms at once, by 6.4 Å in all, in a cell only 8.2 Å wide, so its barrier may depend on that width.", "For Cl as an interstitial, or on a site beside an interstitial Au atom, at the boundary: in this narrow cell it can travel through its periodic image, by a closed row of displaced atoms or by leaving a part of itself behind, which is no lone defect's route. Such forms, and the hops whose proposed paths do so, were set aside. ", "For Cl as an interstitial, or on a site beside an interstitial Au atom, at the boundary: its highest hop along [001] moves 4 atoms at once, by 7.4 Å in all, in a cell only 8.2 Å wide, so its barrier may depend on that width.", "For Cl as an interstitial, or on a site beside an interstitial Au atom, at the boundary: its highest hop along [1-20] moves 4 atoms at once, by 8.2 Å in all, in a cell only 8.2 Å wide, so its barrier may depend on that width."]}, "run_times": ["search for forms and paths on the learned potential PET-MAD, 37 runs (107 to 117 atoms): 2 to 1,846 s each on 8 vCPUs (AMD EPYC, Intel Xeon).", "search for forms and paths on the learned potential PET-MAD, 3 runs (115 to 117 atoms): 2,315 to 6,570 s each on 16 vCPUs (AMD EPYC, Intel Xeon).", "force constants on the learned potential PET-MAD, from which DFT's optimiser starts, 41 runs (115 to 117 atoms): 30 to 238 s each on 8 vCPUs (AMD EPYC, Intel Xeon).", "r²SCAN relaxations of forms, paths and saddles in the DFT code, 53 runs (115 to 117 atoms): 10 to 201 s each on one H100.", "r²SCAN single point, with a search for lower electronic states, in the DFT code, 33 runs (107 to 117 atoms): 32 to 44 s each on one H100.", "PBEsol stresses of the perfect crystal, for its lattice, in the DFT code (1 atoms): 5 s on 16 vCPUs (AMD EPYC).", "PBEsol single point, with a search for lower electronic states, in the DFT code, 15 runs (107 to 117 atoms): 19 to 33 s each on one H100.", "RPBE stresses of the perfect crystal, for its lattice, in the DFT code (1 atoms): 8 s on 16 vCPUs (AMD EPYC).", "RPBE single point, with a search for lower electronic states, in the DFT code, 15 runs (107 to 117 atoms): 13 to 35 s each on one H100.", "PBEsol single point, with a search for lower electronic states, in the DFT code, 2 runs (108 to 116 atoms): 136 to 275 s each on 16 vCPUs (AMD EPYC).", "RPBE single point, with a search for lower electronic states, in the DFT code, 2 runs (108 to 116 atoms): 125 to 513 s each on 16 vCPUs (AMD EPYC, Intel Xeon 6975P-C).", "r²SCAN relaxations of forms, paths and saddles in the DFT code, 4 runs (107 to 108 atoms): 181 to 487 s each on 8 vCPUs (AMD EPYC 9755).", "r²SCAN single point, with a search for lower electronic states, in the DFT code (108 atoms): 30 s on one H200."]}